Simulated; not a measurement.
{"formula": "NiTi4(PO4)6", "space_group": "R-3", "property": "lattice thermal conductivity", "of": {"temperature_K": 300}, "method": {"name": "the phonons' Boltzmann equation with three-phonon, four-phonon and isotope scattering but none by spins, and wave-like tunnelling between branches, on forces from r²SCAN+U", "program": "The DFT code, phono3py 4.13 and FourPhonon 1.3, with our own scripts for the force constants", "known_error": "Our test against measurement left out runs that failed such a check."}, "notes": ["The crystal is taken as perfectly ordered, and any mixing of its elements on one kind of site, as in a solid solution, would usually lower the conductivity, and greatly if their masses differ widely.", "The forces are those of the ferromagnetic state that was calculated, at 0 K. Heat that the spins carry is left out, and so is their scattering of phonons. That scattering would lower the lattice's part, above all where the spins are disordered. In our test at 300 K, MnF₂, MnO and MnTe, and NiO and Fe₂O₃ with a U, came out at 0.7 to 1.4 times their measured conductivities, but Cr₂O₃ at 3.4 times.", "An element's sites are numbered in the order in which the structure lists them.", "Wavevectors q are in the reciprocal axes of the conventional cell.", "The remaining notes are on the crystal's structure and ground state.", "In our tests on oxides of divalent Mn or Ni, the gap in r²SCAN with a U was mostly too narrow, by up to 1.8 eV.", "r²SCAN+U can choose the wrong magnetic order, or give one to a crystal that really has none."], "caution": "Some of these results are doubtful; see the notes after them.", "values": {"conductivity_W_per_m_K": null}, "structure": {"cell": {"a": 8.578, "c": 20.483}, "sites": [["Ni", "3a", 0, 0, 0], ["Ti", "6c", 0, 0, 0.1456], ["Ti", "6c", 0, 0, 0.3692], ["P", "18f", 0.0084, 0.2927, 0.7458], ["O", "18f", 0.0072, 0.1901, 0.6859], ["O", "18f", 0.0136, 0.1931, 0.8079], ["O", "18f", 0.0298, 0.8454, 0.9246], ["O", "18f", 0.0189, 0.1958, 0.4196]], "relaxed_in": "r²SCAN+U (U = 2.4 eV on Ni and 1.4 eV on Ti)", "starting_structure": "a calculated one from the Open Quantum Materials Database"}, "ground_state": {"method": "r²SCAN+U", "program": "dft", "energy_above_hull_meV_per_atom": 2, "magnetic_order": "ferromagnetic", "kind_of_order_is_decided_in_this_method": false}, "notes_on_the_results": {"notes": ["The conductivity isn't settled, since the mesh of phonons is too coarse for it.", "The solution itself came to 2.68 W/(m K), as a mean over directions. That and the figures below may be far off, and count as no values. The force constants were fitted to the forces in 48 randomly displaced supercells, with Born charges found by perturbation theory with PBEsol+U, on the crystal as relaxed in that, with a U of 6.2 eV on Ni.", "By direction, the solution came to 2.90 W/(m K) in the plane of a and b, and 2.26 along c. These values by direction aren't settled, since the mesh of phonons is too coarse for them.", "The heat capacity is 2.14 MJ/(m³ K). In displacements as large as classical thermal motion's, the cubic forces are 13% of the harmonic ones. The strongest bonds set that figure, which says little of a loosely held atom. Over all the modes, most of which carry little heat, the phonons' widths are on average 2.9% of their frequencies. Four-phonon collisions make 18% of the scattering of those that carry the heat.", "Half of the heat is carried by phonons below 60 cm⁻¹, and nine tenths below 244, in a spectrum that reaches 1286 and whose widest gap runs from 688 to 938. Half is carried by free paths of over 28 nm, in modes that hold 0.38% of the heat capacity. Half is carried by phonons that are faster than 3.7 km/s, and half by those that live longer than 5.1 ps. These medians follow whichever modes still carry the heat, so more scattering can raise them.", "By frequency, in steps of 50 cm⁻¹ from zero, the shares of the heat are 43, 28, 9, 7, 4, 3, 1 and 1%, with 4% above 400. By branch, counted from the lowest at each wavevector, the first 6 carry 18, 34, 15, 1, 1 and 2%, and the other 99 together 28%.", "These are the 8 modes with the largest shares of the heat on this mesh of 225 wavevectors, each with its number of equivalent wavevectors, its frequency, speed and lifetime, and their joint share: branch 2 at q = (1/5, 0, 0), ×6, 41 cm⁻¹, 4.6 km/s, 24 ps, 13.0%; branch 3 at q = (1/5, 0, 0), ×6, 74 cm⁻¹, 7.2 km/s, 5.3 ps, 7.1%; branch 2 at q = (0, 1/5, 1/3), ×6, 44 cm⁻¹, 4.0 km/s, 20 ps, 6.8%; branch 2 at q = (1/5, 0, 1/3), ×6, 48 cm⁻¹, 4.3 km/s, 12 ps, 4.8%; branch 1 at q = (0, 1/5, 1/3), ×6, 42 cm⁻¹, 3.9 km/s, 14 ps, 4.6%; branch 3 at q = (0, 0, 1/3), ×2, 36 cm⁻¹, 6.5 km/s, 16 ps, 3.4%; branch 1 at q = (1/5, 0, 1/3), ×6, 43 cm⁻¹, 3.7 km/s, 9.4 ps, 2.8%; branch 1 at q = (1/5, 0, 0), ×6, 34 cm⁻¹, 3.3 km/s, 8.5 ps, 2.4%. The modes nearest Γ also stand for the longer waves that the mesh misses, so their shares, and those of the lowest frequencies, depend on the mesh. The four-phonon rates are sampled at random, so the lifetime and share of a mode that is scattered mostly that way can be far off.", "It would be 22% higher without four-phonon scattering, the same with one isotope of each element, and the same by relaxation times, which treat every collision as resisting the flow. Tunnelling between modes gives 25% of it, or 0.68 W/(m K), which is left out of the shares of the heat above. Our own correction for the longest sound waves, which phono3py's mesh samples poorly, gives 14% of the conductivity. In grains of 100 nm, whose walls scatter every phonon, it is 2.14 W/(m K), or 80% as much. That includes 0.68 W/(m K) of tunnelling, which was calculated again with the walls' scattering added to the modes' widths. Of the heat in those grains, tunnelling aside, half is carried below 76 cm⁻¹ and nine tenths below 288, and the lowest three branches carry 56%. Tunnelling isn't calculated again for the mean values without four-phonon scattering and with one isotope of each element, but is held at 0.68 W/(m K).", "By the fitted force constants, the lowest optical mode at Γ is 91 cm⁻¹, with 88% of its kinetic energy on O (46% on O1 and 30% on O2); and the lowest mode of the waves that double the cell, at q = (1/2, 0, 1/2), is 59 cm⁻¹, with 59% of its kinetic energy on O (19% on O2 and 14% on O3), 19% on P and 16% on Ti (11% on Ti2). A mode can be low because its atoms are heavy, so these shares needn't show which atom is held most loosely.", "A separate calculation of its harmonic spectrum, by frozen waves, found no imaginary mode at its own wavevectors.", "The remaining notes are on the crystal's structure and ground state.", "The magnetic order is undecided, since the lowest states are too close to rank with confidence. The spins lie 8.4 Å or more apart and hardly couple, so they would be paramagnetic at all but the lowest temperatures."]}, "run_times": {"this_property": ["Drawing of randomly displaced supercells: 5 s on 4 vCPUs (Intel Xeon).", "r²SCAN+U single point, 52 runs (spin-polarised): from 12 s (105 atoms, 2 k-points) to 2.0 min (175 atoms, 4 k-points) on 16 vCPUs (AMD EPYC), summing to 41 min.", "PBEsol+U single point (35 atoms, 3×3×3 k-mesh, spin-polarised): 17 s on 4 vCPUs (AMD EPYC).", "PBEsol+U single point (35 atoms, 98 k-points, spin-polarised): 12 s on 16 vCPUs (AMD EPYC).", "PBEsol+U relaxation (35 atoms, 3×3×3 k-mesh, spin-polarised, 6 steps): 15 s on 16 vCPUs (AMD EPYC).", "PBEsol+U single point with band energies, 2 runs (35 atoms, 98 k-points, spin-polarised): 14 s (bands at 3 k-points) and 28 s (bands at 43 k-points) on 16 vCPUs (AMD EPYC).", "PBEsol+U DFPT permittivity and Born charges with their ground state (35 atoms, 50 k-points, further k-points of its own for the field's response, spin-polarised): 2.5 min on 16 vCPUs (AMD EPYC).", "phono3py and FourPhonon, phonon Boltzmann transport with three-phonon scattering and randomly sampled four-phonon processes, after a fit of force constants to given forces (35 atoms, 225 three-phonon q-points): 12 min on 16 vCPUs (AMD EPYC).", "Together these used 15 vCPU-hours."]}}